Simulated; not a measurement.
{"step": "MoOF3* → MoOF2* + F*", "face": "Mo(110)", "about": "Part of a network of reactions for the thermal atomic layer deposition of Mo on itself. The slab was cut from the crystal at rev-vdW-DF2's lattice (a = 3.149 Å), and is 6.7 Å thick, with its lowest 50% of atoms held. In rev-vdW-DF2's tests of this slab with Cl, CO and an adatom, a finer k-mesh than the energies' moved an energy of adsorption by up to 0.03 eV (1.5%), a wider cell (where the site was the same) by 0.02 eV (0.8%), and more held layers by 0.02 eV (0.9%), where the percentages are of those energies' mean size. ", "method": "Plane-wave PAW DFT in our DFT code. rev-vdW-DF2 made the structures and vibrations, from starts that learned potentials proposed, and r²SCAN+rVV10, optB88-vdW and RPBE are single points on those structures. optB88-vdW is close kin to rev-vdW-DF2, so their agreement shows little, and RPBE has no dispersion, so it binds large fragments too weakly. A star marks what is adsorbed. Each fragment is alone in its cell on a clean face, where a film that grows is crowded and rough. Energies are electronic, with no zero-point energy unless they say so. The slab is Mo64, with its lowest 32 atoms held, in a cell of 1.12 nm² by 22.5 Å, with a dipole correction. Its k-mesh is 2×2 shifted for structures and 3×3 for energies, which are extrapolated from a Gaussian smearing of 0.2 eV. Each energy had a search for lower electronic states. rev-vdW-DF2's also tested for a magnet, and the other methods have spin only where it found one. Wavenumbers are with the slab held still, so by the reduced mass the stretch of a bond to one of its atoms is too low, by up to about half where that atom is much the lighter. Reactants and products are each at their lowest found, and apart, from runs that aren't among those timed here. Atoms count as bonded within 1.22 times the sum of their covalent radii plus 0.1 Å, and hollows of different stacking aren't told apart.", "search": "The learned potential PET-MAD began 18 scans and 40 guesses with the bonds half made, and refined the lowest, which it also tried at 24 other places. Another learned potential climbed from 32 copies of the lowest tops. DFT tried 4 of the lowest paths, and a lower one may exist. Moves between sites and conformers are taken to be faster than the step. One calculator jumped between all these structures, which is the likely cause of any warning on its trajectory's energy.", "known_errors": ["Against 15 barriers of small molecules on Ru, Rh, Ir and NiAl, derived from measurements (three are those of functionals that match molecular beams, one of them RPBE), the mean absolute error was 0.41 eV (46% of the mean size) in rev-vdW-DF2, 0.50 (55%) in r²SCAN+rVV10, 0.35 (39%) in optB88-vdW and 0.16 (18%) in RPBE. On average rev-vdW-DF2 put the 7 from the gas 0.56 eV (77%) too low, the 5 splittings on the surface 0.29 eV (31%) too low and the 3 recombinations 0.28 eV (22%) too high. In rev-vdW-DF2, 29 differences between them of over 0.2 eV (0.87 on average) were 58% off, and 86% had the right sign. So rev-vdW-DF2 missed our pass mark (0.2 eV and 25%, with differences under 50% off and 85% right in sign). RPBE met it. Trends between faces are barely tested. No measured case had a halogen, a precursor or a large ligand, or was on Mo or a silicide.", "In all 26 whole reactions that were checked against tabulated enthalpies (of metal halides, carbonyls and RuO₄), all four methods put the way from the gaseous precursor to the film too far uphill, by a mean 1.6 to 1.9 eV a molecule (47% to 57% of the mean size). Their spread doesn't show this error, and how it's shared among the steps is unknown.", "A random 162 steps were searched again on PET-MAD alone, about three times as hard and from another seed. In rev-vdW-DF2 its top was over 0.1 eV lower (about 14% of a typical barrier) in 24, and that much higher in 11. Only 10 of the lower ones were converged saddles that lead to the products, and those were at most 0.5 eV lower.", "As a test of the program alone, VASP made r²SCAN+rVV10 single points on the same structures for 1099 steps of smaller fragments without spin. Its barriers differed from our DFT code's by a mean 0.004 eV (0.6% of their mean size), and by at most 0.03."], "outcome": "The top is a saddle that was converged on DFT's forces, with a negative curvature along its mode. DFT relaxations from its two sides gave the structures before and after it. Those could stop at 0.05 eV/Å, so either may be a shelf and no true minimum.", "top_above_the_reactants_eV": {"rev-vdW-DF2": 0.44, "r²SCAN+rVV10": 0.38, "optB88-vdW": 0.41, "RPBE": 0.64, "range": "0.26 eV, 56% of their mean size (0.06 eV without RPBE)"}, "reaction_energy_eV": {"rev-vdW-DF2": -0.16, "r²SCAN+rVV10": -0.23, "optB88-vdW": -0.16, "RPBE": 0.0, "range": "0.23 eV, 167% of their mean size (0.07 eV without RPBE)", "signs": "too near zero to tell"}, "rates": {"about": "By transition-state theory, at kT/h over the highest in free energy of the top and the two sides, with no tunnelling, diffusion or count of equivalent paths. Where two fragments meet, a constant is per site, and is to be multiplied by both coverages. The adsorbate's atoms vibrate harmonically on a rigid slab, with imaginary modes and those under 50 cm⁻¹ raised to that, which understates the entropy of what is loosely bound.", "°C": [200, 300, 400], "forward": {"rev-vdW-DF2_zero_point_change_to_the_top_eV": -0.02, "rev-vdW-DF2_prefactor_over_the_top_at_300_°C_per_s": "3.1e+12", "log10_rate_constant_per_s": {"rev-vdW-DF2": [8.0, 8.8, 9.4], "r²SCAN+rVV10": [8.7, 9.4, 9.9], "optB88-vdW": [8.3, 9.1, 9.6], "RPBE": [5.9, 7.0, 7.9], "range": [2.8, 2.4, 2.0], "range_without_RPBE": [0.7, 0.6, 0.5]}}, "backward": {"rev-vdW-DF2_zero_point_change_to_the_top_eV": 0.01, "rev-vdW-DF2_prefactor_over_the_top_at_300_°C_per_s": "1.1e+12", "log10_rate_constant_per_s": {"rev-vdW-DF2": [5.6, 6.7, 7.5], "r²SCAN+rVV10": [5.5, 6.7, 7.4], "optB88-vdW": [5.9, 6.9, 7.7], "RPBE": [5.2, 6.4, 7.2], "range": [0.7, 0.5, 0.5], "range_without_RPBE": [0.4, 0.2, 0.3]}}}, "in_rev-vdW-DF2": {"apart": {"MoOF3*": "Mo to 4 Mo; F to 1 Mo (×2); O to 1 Mo", "MoOF2*": "Mo to 4 Mo; F to 1 Mo; O to 3 Mo", "F*": "F to 3 Mo"}, "along_the_path": {"before": {"eV_against_the_top_on_the_structures_mesh": -0.21, "parting_Mo1–F3_Å": 2.02, "bonded": "Mo to 3 Mo; F to 1 Mo (×2); O to 3 Mo"}, "top": {"eV_against_the_top_on_the_structures_mesh": 0.0, "parting_Mo1–F3_Å": 2.38, "bonded": "Mo to 4 Mo; F to 1 Mo (×2); O to 3 Mo"}, "after": {"eV_against_the_top_on_the_structures_mesh": -0.46, "parting_Mo1–F3_Å": 3.87, "bonded": "Mo to 3 Mo; F to 3 Mo; F to 1 Mo; O to 3 Mo"}}, "at_the_top": {"bonds_to_the_slab_Å": {"Mo1–Mo(s)": [2.35, 2.77, 2.98, 3.45], "F3–Mo(s)": [2.06], "F4–Mo(s)": [2.19], "O5–Mo(s)": [2.06, 2.11, 2.19]}, "own_bonds_Å": {"Mo1–F2": 1.88, "Mo1–F3": 2.38, "Mo1–F4": 2.07, "Mo1–O5": 2.1}, "bader_charge_e": -1.8, "bader_charges_e": {"Mo1": 1.33, "F2": -0.61, "F3": -0.71, "F4": -0.68, "O5": -1.12}, "work_function_eV": {"clean": 4.84, "with_it": 5.35}, "d_band_centre_of_the_bonded_atoms_when_clean_eV": -0.21, "largest_move_of_a_slab_atom_Å": 0.21, "wavenumbers_cm-1": "72i 79 96 143 149 179 202 232 258 313 407 416 452 506 623", "structure_Å": "Mo1 0.00 0.00 2.02; F2 -0.91 0.83 3.44; F3 -2.23 -0.85 1.97; F4 1.66 1.22 2.26; O5 1.69 -1.04 1.33; Mo(s) -2.25 -1.84 0.17; Mo(s) 0.34 -1.89 0.03; Mo(s) -0.57 0.90 -0.07; Mo(s) 2.24 0.76 0.20; Mo(s) 3.15 -1.87 0.05"}}, "run_times": ["a search for a fragment's poses with the learned potential PET-MAD (69 atoms): 295 s on 16 vCPUs (AMD EPYC).", "a search for a step's saddles with the learned potential PET-MAD (69 atoms): 675 s on 16 vCPUs (AMD EPYC).", "rev-vdW-DF2 search for a saddle and its ends in our DFT code, with the learned potential PET-MAD choosing the steps, 2 runs (69 atoms): 569 to 881 s each on 16 vCPUs (AMD EPYC).", "rev-vdW-DF2 relaxation of a slab in our DFT code (64 atoms): 29 s on 16 vCPUs (AMD EPYC).", "rev-vdW-DF2 single point on a slab in our DFT code, with a search for lower electronic states, 3 runs (64 to 69 atoms): 19 to 352 s each on 16 vCPUs (AMD EPYC).", "r²SCAN+rVV10 single point on a slab in our DFT code, with a search for lower electronic states, 2 runs (64 to 69 atoms): 123 to 153 s each on 16 vCPUs (AMD EPYC).", "optB88-vdW single point on a slab in our DFT code, with a search for lower electronic states, 2 runs (64 to 69 atoms): 37 to 60 s each on 16 vCPUs (AMD EPYC).", "RPBE single point on a slab in our DFT code, with a search for lower electronic states, 2 runs (64 to 69 atoms): 32 to 51 s each on 16 vCPUs (AMD EPYC).", "searches for saddles and their ends with a learned potential, and not DFT (69 atoms): 19 s on one shared H100.", "rev-vdW-DF2 force constants of an adsorbate by finite differences in our DFT code (69 atoms): 353 s on 16 vCPUs (AMD EPYC)."]}